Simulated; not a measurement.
{"material": "amorphous ZnZrO₃ on 4H-SiC", "family": "amorphous insulators on GaN and silicon carbide", "design": {"channel": "4H-SiC", "host": "Zr", "guest": "Zn", "share": 0.5, "nitrogen": 0}, "what": "one cell of amorphous ZnZrO₃", "formula": "Zn23Zr23O69", "method": "Quenched from the melt with the learned potential PET-MAD, which also gave the vibrations, and relaxed with its cell in r²SCAN (our DFT code). The gap with vibrations is from one snapshot, so its difference from the gap at rest is noisy. A gap is at Γ. It passes over one filled level for every 20 anions, and up to as many empty ones that are spread over fewer than ten atoms. The optical permittivity is from r²SCAN in VASP.", "check_against_measurements": {"summary": "Barriers for holes were compared with 18 photoemission values from three groups, mostly of simple oxides on GaN. A change of insulator within one group's values was 0.63 eV off, against 1.03 eV for predicting no change, but among the metal oxides alone it was hardly better than predicting no change. Barriers for electrons failed the same check (1.6 eV off, no better than no change), and oxynitrides, the interface's own dipole and the other properties are unchecked.", "properties": {"barrier for holes": {"bar": "missed, with an error in a change of 0.63 eV, where 0.5 was allowed and predicting no change gives 1.03", "least_change_taken_as_resolved": "0.65 eV"}}, "failed": {"barrier for electrons": "an error in a change of 1.63 eV, against a bar of 0.50 and 1.60 for predicting no change"}}, "known_limit": "Against 12 measured cases on GaN and SiC, ten of this method's conduction edges were within about 0.8 eV, as often high as low. MgO's was about 3 eV too low, and that of an oxide of Al and Ti 1.5 eV too high. So a change in the barrier for electrons between insulators was no better than predicting none.", "caveats": ["By our own rule, a cell is partly crystallised if its cations' strongest Bragg peak is over half a perfect crystal's. Glassy ones have 0.15 to 0.4 of it, and some lie between.", "The hybrid's gaps of these glasses can miss those of real films by about 2 eV either way. Silica's is 9.9 eV against a measured 8.9 (Afanas'ev and Stesmans, 2000), and MgO's barriers on GaN are 2.3 eV for holes and 0.1 for electrons, against a measured 1.2 and 2.8 (Supardan and colleagues, 2019)."], "quench_ps": 15.3, "partly_crystallised": false, "density_g_cm3": 5.345, "optical_permittivity_zz": 4.177, "gap_ev": {"r2scan": 3.492, "hse06": 4.665, "dielectric_dependent_pbe0": 5.302, "dielectric_dependent_pbe0_with_vibrations": 4.99}, "cations": {"Zn": {"anions_around": 4.043, "median_bond_angstrom": 1.982}, "Zr": {"anions_around": 6.261, "median_bond_angstrom": 2.122}}, "largest_force_left_ev_angstrom": 0.032, "structure_from_learned_potential": {"lattice_angstrom": [[11.366, 0.0, 0.0], [0.0, 11.366, 0.0], [0.0, 0.0, 11.366]], "sites_fractional": [["O", 0.9437, 0.3487, 0.1437], ["Zn", 0.1179, 0.6017, 0.1943], ["O", 0.5879, 0.5704, 0.231], ["O", 0.6685, 0.2543, 0.3733], ["Zn", 0.0632, 0.9992, 0.9393], ["O", 0.5104, 0.5311, 0.6434], ["Zr", 0.5584, 0.8728, 0.9836], ["Zr", 0.936, 0.7459, 0.6306], ["Zr", 0.1157, 0.8504, 0.4205], ["O", 0.3649, 0.9121, 1.0], ["O", 0.3443, 0.5145, 0.8351], ["Zn", 0.3345, 0.6228, 0.04], ["O", 0.9369, 0.7623, 0.9821], ["Zr", 0.8142, 0.0859, 0.9777], ["O", 0.678, 0.7809, 0.8823], ["Zr", 0.3537, 0.0794, 0.1113], ["Zn", 0.579, 0.5508, 0.0585], ["Zr", 0.2019, 0.4363, 0.7592], ["O", 0.6217, 0.7881, 0.401], ["Zr", 0.7694, 0.8798, 0.4349], ["O", 0.5225, 0.9572, 0.824], ["O", 0.139, 0.6607, 0.3641], ["O", 0.4218, 0.4794, 0.0533], ["O", 0.9722, 0.1487, 0.896], ["O", 0.4533, 0.6469, 0.4353], ["Zr", 0.3277, 0.0441, 0.3987], ["O", 0.3396, 0.7473, 0.763], ["O", 0.0491, 0.3629, 0.6757], ["Zr", 0.3527, 0.3606, 0.1736], ["O", 0.8651, 0.6455, 0.7671], ["O", 0.7006, 0.2341, 0.9413], ["Zr", 0.9257, 0.8133, 0.1484], ["O", 0.2356, 0.5249, 0.5777], ["O", 0.1347, 0.3743, 0.4138], ["O", 0.5371, 0.3297, 0.1852], ["O", 0.7697, 0.4145, 0.6705], ["O", 0.8763, 0.8811, 0.7189], ["Zn", 0.4389, 0.3732, 0.9043], ["Zr", 0.5141, 0.7173, 0.2727], ["O", 0.1502, 0.3327, 0.8965], ["O", 0.1107, 0.7764, 0.5896], ["Zn", 0.829, 0.4405, 0.4947], ["Zn", 0.2374, 0.1918, 0.9128], ["O", 0.7479, 0.0424, 0.8096], ["Zn", 0.0763, 0.0485, 0.189], ["Zn", 0.5968, 0.125, 0.8132], ["Zr", 0.6538, 0.001, 0.213], ["O", 0.5862, 0.466, 0.8467], ["O", 0.181, 0.0852, 0.0437], ["O", 0.2517, 0.2, 0.4831], ["O", 0.1457, 0.8761, 0.8634], ["Zn", 0.3753, 0.1671, 0.6739], ["O", 0.7443, 0.5453, 0.0221], ["O", 0.4995, 0.3222, 0.5113], ["Zr", 0.3155, 0.9124, 0.832], ["Zn", 0.3002, 0.6843, 0.3942], ["O", 0.9499, 0.995, 0.0727], ["O", 0.4379, 0.074, 0.5463], ["O", 0.9009, 0.4049, 0.8864], ["O", 0.4971, 0.2552, 0.779], ["Zn", 0.8127, 0.0981, 0.6524], ["Zn", 0.7336, 0.4028, 0.9181], ["O", 0.763, 0.4166, 0.2661], ["Zn", 0.0855, 0.715, 0.9084], ["Zn", 0.244, 0.826, 0.1486], ["O", 0.7177, 0.9487, 0.0357], ["O", 0.9074, 0.3013, 0.4393], ["O", 0.5318, 0.0672, 0.0792], ["O", 0.2823, 0.0823, 0.79], ["Zr", 0.0645, 0.1978, 0.466], ["O", 0.674, 0.5071, 0.4725], ["Zr", 0.9208, 0.4827, 0.7314], ["O", 0.0758, 0.8684, 0.2331], ["Zr", 0.698, 0.8701, 0.7279], ["Zn", 0.0061, 0.3206, 0.9888], ["O", 0.3473, 0.7022, 0.2175], ["Zr", 0.601, 0.1243, 0.4802], ["O", 0.9489, 0.6406, 0.1951], ["O", 0.3197, 0.1933, 0.2469], ["O", 0.0167, 0.1765, 0.287], ["Zn", 0.0894, 0.5324, 0.4724], ["O", 0.7575, 0.1458, 0.1506], ["Zn", 0.2191, 0.6766, 0.6689], ["Zn", 0.8048, 0.6746, 0.9248], ["O", 0.2949, 0.8656, 0.4381], ["Zn", 0.8499, 0.5097, 0.1547], ["O", 0.6898, 0.9797, 0.5732], ["Zn", 0.01, 0.2167, 0.7494], ["O", 0.3688, 0.248, 0.0156], ["O", 0.4882, 0.6934, 0.9736], ["O", 0.3923, 0.4262, 0.3384], ["O", 0.9374, 0.8381, 0.4606], ["Zr", 0.3124, 0.3716, 0.4945], ["O", 0.9725, 0.1307, 0.6074], ["O", 0.3042, 0.3236, 0.6702], ["Zr", 0.8308, 0.2558, 0.283], ["O", 0.0987, 0.5915, 0.7814], ["O", 0.5552, 0.8516, 0.1653], ["O", 0.787, 0.8654, 0.2486], ["O", 0.1314, 0.0279, 0.4233], ["Zr", 0.5842, 0.4096, 0.3408], ["O", 0.2921, 0.9669, 0.2307], ["O", 0.5605, 0.7488, 0.6854], ["Zn", 0.0839, 0.3439, 0.2466], ["O", 0.1824, 0.6924, 0.0524], ["O", 0.7437, 0.0493, 0.3706], ["Zn", 0.602, 0.2277, 0.0775], ["O", 0.9441, 0.5629, 0.5538], ["O", 0.1934, 0.446, 0.1698], ["O", 0.7568, 0.7514, 0.5759], ["Zr", 0.5973, 0.6565, 0.5368], ["O", 0.5109, 0.0471, 0.3296], ["Zr", 0.4823, 0.6269, 0.7978], ["Zr", 0.5943, 0.3694, 0.6674], ["O", 0.6726, 0.2022, 0.6295]]}, "structure_after_r2scan": {"lattice_angstrom": [[11.333, -0.027, 0.273], [-0.027, 11.142, -0.141], [0.273, -0.141, 11.587]], "sites_fractional": [["O", 0.9421, 0.35, 0.1419], ["Zn", 0.1144, 0.599, 0.1895], ["O", 0.5772, 0.5827, 0.2424], ["O", 0.663, 0.2565, 0.3679], ["Zn", 0.0679, 0.0019, 0.9466], ["O", 0.512, 0.5433, 0.6481], ["Zr", 0.5551, 0.8704, 0.9873], ["Zr", 0.9328, 0.7462, 0.6242], ["Zr", 0.1277, 0.8383, 0.4145], ["O", 0.3633, 0.9082, 0.0027], ["O", 0.3497, 0.5207, 0.8465], ["Zn", 0.3261, 0.6036, 0.013], ["O", 0.9334, 0.7543, 0.9809], ["Zr", 0.8143, 0.0845, 0.975], ["O", 0.6598, 0.7645, 0.8642], ["Zr", 0.3529, 0.0734, 0.1165], ["Zn", 0.5728, 0.5669, 0.0734], ["Zr", 0.2088, 0.4395, 0.768], ["O", 0.6199, 0.7996, 0.4033], ["Zr", 0.7767, 0.8812, 0.4302], ["O", 0.5254, 0.9619, 0.8332], ["O", 0.1425, 0.6503, 0.3605], ["O", 0.4278, 0.4739, 0.0559], ["O", 0.9768, 0.1476, 0.8958], ["O", 0.444, 0.6527, 0.4419], ["Zr", 0.3278, 0.0432, 0.4008], ["O", 0.3414, 0.7474, 0.7632], ["O", 0.0602, 0.3582, 0.6867], ["Zr", 0.353, 0.3585, 0.1772], ["O", 0.8711, 0.646, 0.7652], ["O", 0.6955, 0.2363, 0.9492], ["Zr", 0.9304, 0.8098, 0.1441], ["O", 0.2359, 0.5213, 0.5766], ["O", 0.1339, 0.3662, 0.411], ["O", 0.5321, 0.3314, 0.1974], ["O", 0.7724, 0.4164, 0.6716], ["O", 0.8714, 0.8791, 0.7239], ["Zn", 0.4466, 0.3781, 0.9069], ["Zr", 0.498, 0.7332, 0.286], ["O", 0.1563, 0.3392, 0.9049], ["O", 0.111, 0.772, 0.5834], ["Zn", 0.8258, 0.4424, 0.4996], ["Zn", 0.2416, 0.1959, 0.9263], ["O", 0.7466, 0.0562, 0.8038], ["Zn", 0.0723, 0.0411, 0.1934], ["Zn", 0.5923, 0.1331, 0.8348], ["Zr", 0.6577, 0.9958, 0.2134], ["O", 0.5929, 0.4739, 0.838], ["O", 0.1828, 0.0831, 0.0527], ["O", 0.2417, 0.1927, 0.4946], ["O", 0.1485, 0.8756, 0.8674], ["Zn", 0.3805, 0.1667, 0.6807], ["O", 0.7372, 0.5529, 0.0256], ["O", 0.4945, 0.3356, 0.5064], ["Zr", 0.3187, 0.9131, 0.8363], ["Zn", 0.3037, 0.5985, 0.362], ["O", 0.9469, 0.9948, 0.0724], ["O", 0.4387, 0.0813, 0.5439], ["O", 0.8973, 0.4045, 0.8853], ["O", 0.5011, 0.2601, 0.7804], ["Zn", 0.8054, 0.1173, 0.6475], ["Zn", 0.7279, 0.4088, 0.9193], ["O", 0.7573, 0.4211, 0.2656], ["Zn", 0.0865, 0.7122, 0.9077], ["Zn", 0.2507, 0.8156, 0.1436], ["O", 0.7219, 0.9403, 0.0224], ["O", 0.9012, 0.3018, 0.4347], ["O", 0.5338, 0.0599, 0.0838], ["O", 0.2853, 0.085, 0.7979], ["Zr", 0.0601, 0.1927, 0.4575], ["O", 0.6732, 0.5111, 0.4767], ["Zr", 0.9257, 0.4792, 0.7318], ["O", 0.0824, 0.8613, 0.2237], ["Zr", 0.6951, 0.8819, 0.7241], ["Zn", 0.0023, 0.3241, 0.9854], ["O", 0.3439, 0.6918, 0.218], ["Zr", 0.6028, 0.125, 0.4761], ["O", 0.9482, 0.6379, 0.1946], ["O", 0.3174, 0.1921, 0.2517], ["O", 0.0102, 0.1771, 0.2813], ["Zn", 0.0911, 0.5261, 0.474], ["O", 0.7558, 0.1445, 0.1475], ["Zn", 0.2256, 0.6824, 0.6607], ["Zn", 0.7977, 0.6797, 0.9179], ["O", 0.2964, 0.8766, 0.4492], ["Zn", 0.8422, 0.5121, 0.1505], ["O", 0.6968, 0.986, 0.5704], ["Zn", 0.0158, 0.2049, 0.7465], ["O", 0.3752, 0.2423, 0.0225], ["O", 0.4809, 0.6939, 0.978], ["O", 0.3779, 0.4372, 0.3429], ["O", 0.9449, 0.8408, 0.458], ["Zr", 0.3096, 0.3631, 0.5017], ["O", 0.9683, 0.1341, 0.6028], ["O", 0.3141, 0.3271, 0.6737], ["Zr", 0.8283, 0.2574, 0.2809], ["O", 0.1042, 0.5915, 0.7804], ["O", 0.5645, 0.8429, 0.1627], ["O", 0.791, 0.863, 0.2461], ["O", 0.1285, 0.0254, 0.4012], ["Zr", 0.5816, 0.418, 0.3457], ["O", 0.3093, 0.9539, 0.2346], ["O", 0.5544, 0.7682, 0.6765], ["Zn", 0.0798, 0.3399, 0.2437], ["O", 0.1811, 0.6839, 0.047], ["O", 0.7486, 0.0511, 0.3654], ["Zn", 0.601, 0.2272, 0.0892], ["O", 0.9464, 0.559, 0.5575], ["O", 0.1939, 0.4429, 0.1721], ["O", 0.7577, 0.7537, 0.5699], ["Zr", 0.5905, 0.6676, 0.5328], ["O", 0.5166, 0.0423, 0.3293], ["Zr", 0.4979, 0.6423, 0.7988], ["Zr", 0.5954, 0.3792, 0.6658], ["O", 0.6703, 0.2154, 0.6137]]}, "run_times": ["r²SCAN and HSE06 on the channel's crystal in our DFT code (8 atoms): 8 s on 16 vCPUs (Intel Xeon).", "melt, quench and vibrations of the glass with PET-MAD, 6 runs (115 atoms): 921 to 3,405 s each on 4 vCPUs (AMD EPYC, Intel Xeon).", "r²SCAN relaxation of the glass in our DFT code, 6 runs (115 atoms): 281 to 724 s each on 16 vCPUs (Intel Xeon).", "levels of the glass in our DFT code, once with HSE06 and twice with dielectric-dependent PBE0, 6 runs (115 atoms): 456 to 703 s each on 16 vCPUs (Intel Xeon).", "melt and quench of the insulator on the channel with PET-MAD, 10 runs (285 atoms): 1,230 to 1,763 s each on 16 vCPUs (AMD EPYC).", "r²SCAN relaxation of the stack in our DFT code, 10 runs (381 atoms): 148 to 641 s each on 16 vCPUs (AMD EPYC, Intel Xeon)."]}